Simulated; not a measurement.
{"formula": "NiAlW2O8", "space_group": "P1", "property": "infrared spectrum", "method": {"name": "r²SCAN+U (U = 2.4 eV on Ni and 3 eV on W), from the harmonic vibrations at Γ and the Born charges, with those charges from Berry phases, and with the electronic permittivity in HSE06", "program": "dft", "known_error": "In our tests of r²SCAN on 200 measured infrared and Raman lines of 41 crystals, half of the frequencies were within 1.6% and nine in ten within 7%, soft ones worst, but no intensity was compared with a measurement; none of those tests was on a magnet."}, "notes": ["In our tests HSE06's electronic permittivity was 5% below the measured one in MnO, and 7 to 25% below PBEsol+U's in four oxides.", "By symmetry, the optical modes are 69A, seen in both Raman and infrared spectra.", "Only a few kinds of bond are examined in naming a mode's motion, so it may also stretch others.", "The lines are at their harmonic, transverse frequencies. Stability away from Γ wasn't calculated. Intensities are areas, averaged over directions and for a mole of the formula as it's written. A relative one has the largest as 100. Only the main shares of the kinetic energy are given.", "The values leave out spin–orbit coupling.", "The remaining notes are on the crystal's structure and ground state.", "The gap in r²SCAN+U may be too narrow, but a U on Mo or W can also open a gap in a crystal that is really a metal.", "The magnetic orders were compared without spin–orbit coupling, which is strong on W, and can change which is lowest.", "r²SCAN+U can choose the wrong magnetic order, or give one to a crystal that really has none."], "caution": "Some of these results are doubtful; see the notes after them.", "structure": {"cell": {"a": 4.973, "b": 5.528, "c": 9.017, "alpha": 90.27, "beta": 90.61, "gamma": 90.8}, "sites": [["Ni", "1a", 0, 0, 0], ["Ni", "1a", 0.4987, 0.2886, 0.5006], ["Al", "1a", 0.001, 0.9857, 0.5008], ["Al", "1a", 0.4979, 0.3006, 0.0016], ["W", "1a", 0.0055, 0.4792, 0.7511], ["W", "1a", 0.5061, 0.8215, 0.7479], ["W", "1a", 0.5122, 0.8234, 0.2457], ["W", "1a", 0.9971, 0.4794, 0.2527], ["O", "1a", 0.14, 0.2571, 0.3775], ["O", "1a", 0.1542, 0.7675, 0.3598], ["O", "1a", 0.1593, 0.7628, 0.8564], ["O", "1a", 0.1753, 0.2831, 0.8839], ["O", "1a", 0.3181, 0.0172, 0.6082], ["O", "1a", 0.319, 0.5319, 0.6371], ["O", "1a", 0.3287, 0.5303, 0.1355], ["O", "1a", 0.3502, 0.0456, 0.1134], ["O", "1a", 0.6383, 0.0402, 0.881], ["O", "1a", 0.6739, 0.5231, 0.8617], ["O", "1a", 0.6765, 0.0114, 0.3879], ["O", "1a", 0.6838, 0.5276, 0.3601], ["O", "1a", 0.824, 0.2871, 0.1126], ["O", "1a", 0.8262, 0.7621, 0.1309], ["O", "1a", 0.8306, 0.7609, 0.6277], ["O", "1a", 0.8577, 0.258, 0.6189]], "relaxed_in": "r²SCAN+U (U = 2.4 eV on Ni and 3 eV on W)", "starting_structure": "a calculated one from the Materials Project"}, "values": {"infrared_active_lines": 69, "strongest_line_cm-1": 690, "its_intensity_km_per_mol": 1202, "total_intensity_km_per_mol": 13389, "highest_polar_longitudinal_frequency_cm-1": 890, "lines": [{"frequency_cm-1": 100, "symmetry": "A", "relative_intensity": 0, "raman_active": true, "kinetic_energy": "W 85%"}, {"frequency_cm-1": 104, "symmetry": "A", "relative_intensity": 0, "raman_active": true, "kinetic_energy": "W 84%"}, {"frequency_cm-1": 116, "symmetry": "A", "relative_intensity": 1, "raman_active": true, "kinetic_energy": "W 86%"}, {"frequency_cm-1": 118, "symmetry": "A", "relative_intensity": 1, "raman_active": true, "kinetic_energy": "W 87%"}, {"frequency_cm-1": 151, "symmetry": "A", "relative_intensity": 4, "raman_active": true, "kinetic_energy": "W 75%"}, {"frequency_cm-1": 154, "symmetry": "A", "relative_intensity": 0, "raman_active": true, "kinetic_energy": "W 61%, Ni 20%"}, {"frequency_cm-1": 162, "symmetry": "A", "relative_intensity": 0, "raman_active": true, "kinetic_energy": "W 83%, O 17%"}, {"frequency_cm-1": 186, "symmetry": "A", "relative_intensity": 2, "raman_active": true, "kinetic_energy": "W 58%, Ni 26%"}, {"frequency_cm-1": 191, "symmetry": "A", "relative_intensity": 0, "raman_active": true, "kinetic_energy": "Ni 40%, O 32%, W 23%"}, {"frequency_cm-1": 201, "symmetry": "A", "relative_intensity": 7, "raman_active": true, "kinetic_energy": "Ni 51%, W 24%, O 19%"}, {"frequency_cm-1": 205, "symmetry": "A", "relative_intensity": 0, "raman_active": true, "kinetic_energy": "Ni 41%, O 34%, W 17%"}, {"frequency_cm-1": 209, "symmetry": "A", "relative_intensity": 1, "raman_active": true, "kinetic_energy": "Ni 72%"}, {"frequency_cm-1": 220, "symmetry": "A", "relative_intensity": 16, "raman_active": true, "kinetic_energy": "Ni 50%, W 24%, O 22%"}, {"frequency_cm-1": 222, "symmetry": "A", "relative_intensity": 3, "raman_active": true, "kinetic_energy": "W 76%"}, {"frequency_cm-1": 231, "symmetry": "A", "relative_intensity": 0, "raman_active": true, "kinetic_energy": "Ni 69%, O 18%"}, {"frequency_cm-1": 247, "symmetry": "A", "relative_intensity": 2, "raman_active": true, "kinetic_energy": "O 78%"}, {"frequency_cm-1": 256, "symmetry": "A", "relative_intensity": 4, "raman_active": true, "kinetic_energy": "O 80%"}, {"frequency_cm-1": 275, "symmetry": "A", "relative_intensity": 11, "raman_active": true, "kinetic_energy": "O 63%, Ni 20%"}, {"frequency_cm-1": 277, "symmetry": "A", "relative_intensity": 83, "raman_active": true, "kinetic_energy": "O 68%"}, {"frequency_cm-1": 283, "symmetry": "A", "relative_intensity": 4, "raman_active": true, "kinetic_energy": "O 55%, Ni 22%"}, {"frequency_cm-1": 287, "symmetry": "A", "relative_intensity": 6, "raman_active": true, "kinetic_energy": "O 84%"}, {"frequency_cm-1": 293, "symmetry": "A", "relative_intensity": 13, "raman_active": true, "kinetic_energy": "O 76%"}, {"frequency_cm-1": 296, "symmetry": "A", "relative_intensity": 5, "raman_active": true, "kinetic_energy": "O 83%"}, {"frequency_cm-1": 298, "symmetry": "A", "relative_intensity": 19, "raman_active": true, "kinetic_energy": "O 83%"}, {"frequency_cm-1": 309, "symmetry": "A", "relative_intensity": 25, "raman_active": true, "kinetic_energy": "O 79%, Ni 15%"}, {"frequency_cm-1": 323, "symmetry": "A", "relative_intensity": 11, "raman_active": true, "kinetic_energy": "O 76%"}, {"frequency_cm-1": 328, "symmetry": "A", "relative_intensity": 56, "raman_active": true, "kinetic_energy": "O 75%, Al 18%"}, {"frequency_cm-1": 336, "symmetry": "A", "relative_intensity": 19, "raman_active": true, "kinetic_energy": "O 75%"}, {"frequency_cm-1": 342, "symmetry": "A", "relative_intensity": 42, "raman_active": true, "kinetic_energy": "O 66%, Al 30%"}, {"frequency_cm-1": 349, "symmetry": "A", "relative_intensity": 49, "raman_active": true, "kinetic_energy": "O 74%, Al 17%"}, {"frequency_cm-1": 349, "symmetry": "A", "relative_intensity": 24, "raman_active": true, "kinetic_energy": "O 73%, Al 20%"}, {"frequency_cm-1": 368, "symmetry": "A", "relative_intensity": 2, "raman_active": true, "kinetic_energy": "O 71%, Al 27%"}, {"frequency_cm-1": 373, "symmetry": "A", "relative_intensity": 19, "raman_active": true, "kinetic_energy": "O 59%, Al 37%"}, {"frequency_cm-1": 375, "symmetry": "A", "relative_intensity": 36, "raman_active": true, "kinetic_energy": "O 57%, Al 38%"}, {"frequency_cm-1": 382, "symmetry": "A", "relative_intensity": 6, "raman_active": true, "kinetic_energy": "O 71%, Al 22%"}, {"frequency_cm-1": 385, "symmetry": "A", "relative_intensity": 0, "raman_active": true, "kinetic_energy": "O 85%"}, {"frequency_cm-1": 404, "symmetry": "A", "relative_intensity": 9, "raman_active": true, "kinetic_energy": "O 64%, Al 27%"}, {"frequency_cm-1": 429, "symmetry": "A", "relative_intensity": 24, "raman_active": true, "kinetic_energy": "O 70%, Al 26%"}, {"frequency_cm-1": 441, "symmetry": "A", "relative_intensity": 20, "raman_active": true, "kinetic_energy": "O 66%, Al 30%"}, {"frequency_cm-1": 452, "symmetry": "A", "relative_intensity": 7, "raman_active": true, "kinetic_energy": "O 94%"}, {"frequency_cm-1": 455, "symmetry": "A", "relative_intensity": 8, "raman_active": true, "kinetic_energy": "O 88%"}, {"frequency_cm-1": 460, "symmetry": "A", "relative_intensity": 44, "raman_active": true, "kinetic_energy": "O 62%, Al 35%"}, {"frequency_cm-1": 474, "symmetry": "A", "relative_intensity": 14, "raman_active": true, "kinetic_energy": "O 88%", "motion": "stretches W–O"}, {"frequency_cm-1": 485, "symmetry": "A", "relative_intensity": 1, "raman_active": true, "kinetic_energy": "O 77%, Al 21%"}, {"frequency_cm-1": 487, "symmetry": "A", "relative_intensity": 5, "raman_active": true, "kinetic_energy": "O 94%", "motion": "stretches W–O"}, {"frequency_cm-1": 494, "symmetry": "A", "relative_intensity": 18, "raman_active": true, "kinetic_energy": "O 93%", "motion": "stretches W–O"}, {"frequency_cm-1": 502, "symmetry": "A", "relative_intensity": 23, "raman_active": true, "kinetic_energy": "O 93%", "motion": "stretches W–O"}, {"frequency_cm-1": 510, "symmetry": "A", "relative_intensity": 5, "raman_active": true, "kinetic_energy": "O 88%"}, {"frequency_cm-1": 520, "symmetry": "A", "relative_intensity": 59, "raman_active": true, "kinetic_energy": "O 92%", "motion": "stretches W–O"}, {"frequency_cm-1": 523, "symmetry": "A", "relative_intensity": 13, "raman_active": true, "kinetic_energy": "O 93%", "motion": "stretches W–O"}, {"frequency_cm-1": 528, "symmetry": "A", "relative_intensity": 2, "raman_active": true, "kinetic_energy": "O 94%", "motion": "stretches W–O"}, {"frequency_cm-1": 534, "symmetry": "A", "relative_intensity": 30, "raman_active": true, "kinetic_energy": "O 86%"}, {"frequency_cm-1": 551, "symmetry": "A", "relative_intensity": 5, "raman_active": true, "kinetic_energy": "O 95%", "motion": "stretches W–O"}, {"frequency_cm-1": 577, "symmetry": "A", "relative_intensity": 33, "raman_active": true, "kinetic_energy": "O 94%", "motion": "stretches W–O"}, {"frequency_cm-1": 583, "symmetry": "A", "relative_intensity": 30, "raman_active": true, "kinetic_energy": "O 92%", "motion": "stretches W–O"}, {"frequency_cm-1": 595, "symmetry": "A", "relative_intensity": 19, "raman_active": true, "kinetic_energy": "O 95%", "motion": "stretches W–O"}, {"frequency_cm-1": 626, "symmetry": "A", "relative_intensity": 10, "raman_active": true, "kinetic_energy": "O 97%", "motion": "stretches W–O"}, {"frequency_cm-1": 636, "symmetry": "A", "relative_intensity": 12, "raman_active": true, "kinetic_energy": "O 97%", "motion": "stretches W–O"}, {"frequency_cm-1": 660, "symmetry": "A", "relative_intensity": 64, "raman_active": true, "kinetic_energy": "O 94%", "motion": "stretches W–O"}, {"frequency_cm-1": 663, "symmetry": "A", "relative_intensity": 26, "raman_active": true, "kinetic_energy": "O 96%", "motion": "stretches W–O"}, {"frequency_cm-1": 684, "symmetry": "A", "relative_intensity": 16, "raman_active": true, "kinetic_energy": "O 95%", "motion": "stretches W–O"}, {"frequency_cm-1": 690, "symmetry": "A", "relative_intensity": 100, "raman_active": true, "kinetic_energy": "O 94%", "motion": "stretches W–O"}, {"frequency_cm-1": 692, "symmetry": "A", "relative_intensity": 7, "raman_active": true, "kinetic_energy": "O 95%", "motion": "stretches W–O"}, {"frequency_cm-1": 752, "symmetry": "A", "relative_intensity": 6, "raman_active": true, "kinetic_energy": "O 94%", "motion": "stretches W–O"}, {"frequency_cm-1": 815, "symmetry": "A", "relative_intensity": 21, "raman_active": true, "kinetic_energy": "O 98%", "motion": "stretches W–O"}, {"frequency_cm-1": 818, "symmetry": "A", "relative_intensity": 4, "raman_active": true, "kinetic_energy": "O 94%", "motion": "stretches W–O"}, {"frequency_cm-1": 850, "symmetry": "A", "relative_intensity": 3, "raman_active": true, "kinetic_energy": "O 99%", "motion": "stretches W–O"}, {"frequency_cm-1": 878, "symmetry": "A", "relative_intensity": 3, "raman_active": true, "kinetic_energy": "O 97%", "motion": "stretches W–O"}, {"frequency_cm-1": 883, "symmetry": "A", "relative_intensity": 0, "raman_active": true, "kinetic_energy": "O 94%", "motion": "stretches W–O"}]}, "ground_state": {"method": "r²SCAN+U", "program": "dft", "energy_above_hull_meV_per_atom": 48, "magnetic_order": "antiferromagnetic"}, "notes_on_the_results": {"notes": ["The second strongest line, at 277 cm⁻¹, is 83% as strong as the strongest, so a small error could make them change places.", "The Born charges, as means over directions and each element's atoms, are 2.45 for Ni, 3.92 for Al, 6.15 for W and −2.33 for O. A line's dipole needn't follow from the mean Born charges, since their principal values run from 4.10 to 8.29 for W and from −4.51 to −0.93 for O.", "The remaining notes are on the crystal's structure and ground state.", "The ground state's band edges weren't searched for again with spin–orbit coupling, so its gap with that may be too wide."]}, "run_times": {"this_property": ["r²SCAN+U finite-difference Γ-point phonons with their ground state (48 atoms, 60 k-points, spin-polarised): 10 h on 16 vCPUs (Intel Xeon).", "r²SCAN+U single point with Berry-phase polarisation, 145 runs (48 atoms, 128 k-points, spin-polarised): 2.9 to 17 min each on 16 vCPUs, summing to 14 h.", "HSE06 single point (48 atoms, 16 k-points, spin-polarised): 38 min on 16 vCPUs (Intel Xeon).", "HSE06 DFPT permittivity and Born charges with their ground state (48 atoms, 16 k-points, further k-points of its own for the field's response, spin-polarised): 69 min on 32 vCPUs (Intel Xeon).", "Together these used 444 vCPU-hours."]}}